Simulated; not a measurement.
{"conductor": "Ir (fcc)", "boundary": "Σ5 (210)[001] symmetric tilt boundary", "disorientation_deg": 36.9, "guest": "Sn", "series": ["The resistance that guests add to the Σ5 (210)[001] symmetric tilt boundary of Ir (fcc)", "The resistance that Sn adds to conductors' grain boundaries"], "method": "Landauer transmission at zero bias between two semi-infinite perfect crystals, from plane-wave PAW DFT in our DFT code, in r²SCAN, PBEsol, LAK (the meta-GGA of Lebeda, Aschebrock and Kümmel) and PBEsol+SOC (with spin–orbit coupling), all on one structure. The junction's potential comes from a slab of 55 atoms, with about 15 Å or more of each crystal, k-points that span 38 Å or more, a Gaussian smearing of 0.1 eV and no search for lower electronic states. Each crystal's potential comes from a bulk run of its own. The plane waves fade out smoothly around 570 eV in r²SCAN, 330 eV in PBEsol, 570 eV in LAK and 330 eV in PBEsol+SOC. The conductance per area, G, is averaged over the electrons' energies at 300 K, with the atoms at rest, and is summed over 1,078 inequivalent k-points in r²SCAN, which the program refined. With G₁ and G₂ the perfect crystals' ballistic conductances, the specific resistance is 1/G − (1/G₁ + 1/G₂)/2, a formula that takes the arriving electrons' directions to be randomised. 1 fΩ m² is 10⁻¹⁵ Ω m². Those sizes and methods are of the cell with 6.05 guests per nm². The clean boundary has the same cutoffs, in its own repeat.", "structure_found_by": "The clean boundary is flat, ordered and at 0 K. 5,099 trials on interatomic potentials, ranked by the learned potential PET-MAD, proposed its forms. r²SCAN relaxed the best in a periodic bicrystal, whose boundaries are about 13 Å apart, and this is the lowest that ended soundly, or the simplest that ties with it. It was then set between two perfect crystals at r²SCAN's lattice, which were held at the offset of that bicrystal's grains, and r²SCAN relaxed the 18 Å between them again, in a slab with about 7 Å or more of each. At 1.21 guests per nm², a learned potential proposed the guest's sites, r²SCAN relaxed 7 of them, and the lowest sound one was taken. Each denser cell starts from that site in a smaller repeat, with no new search, so it needn't be the lowest form at its coverage, and whether it would form wasn't calculated. Every cell was relaxed as a bicrystal with guests at one of its two boundaries, whose grains could part and slide, and then between perfect crystals as the clean one was. The guests are an ordered array, and not a random one. The dilute guest had no moment over 0.1 μB, so no cell has spin.", "tests": "On 15 ordered grain boundaries in 11 conductors, 25 Å of each crystal in the slab changed the resistance by at most 0.5%. Relaxing a region about 10 Å thicker around each of those boundaries changed its resistance by at most 2%. As a second code, SIESTA with TBtrans repeated 200 of our smaller ordered boundaries in PBEsol, on the same structures and by the same formula. Of those, 95 had a guest, and 183 were drawn at random. It gave no result on 2 more. Our DFT code's whole resistance differed from SIESTA's by a median 1.3%, and by at most 20%. In seven null tests, in which the guest was the host's own atom in a shaken supercell, the resistance came within 1.5% of the clean boundary's, and our margin for a real change is twice that. Without the refined run, what the guests add in the main method moved by a median 0.2% of the clean boundary's resistance, and by at most 3%, in 51 cells of 19 cases. A null test at copper's coherent twin was then 3.6% off, so without that run the margin is 7% at a boundary that reflects under a tenth.", "lab_check": "We found no usable measurement of what a known amount of an impurity adds to a boundary's resistance. On elemental metals' clean boundaries this method missed its lab check, as in earlier studies, since real polycrystals resisted up to several times as much.", "the_dilute_site": {"about": "In r²SCAN, PBEsol and RPBE, on r²SCAN's structures, scaled to each method's lattice, at a fixed length and at 0 K. A negative energy favours the boundary over the guest's lowest site in the bulk. In 20 tests, twice the area moved such an energy by about 0.04 eV on average (3 to 6% of the mean size), and by 0.2 eV at most. The lab check above isn't of these energies.", "sort": "in place of Ir", "distance_from_the_boundary's_plane_A": 0.03, "segregation_energy_eV": {"r²SCAN": -1.01, "PBEsol": -1.1, "RPBE": -1.03}}, "by_coverage": [{"guests_per_nm2": 1.21, "guests'_spacing_along_their_rows_and_between_those_A": [8.6, 9.6], "doubts": ["Some of these results are doubtful; see the notes after them."], "results": {"r²SCAN": {"specific_resistance_fOhm_m2": 0.53, "conductance_per_fOhm_m2": 0.9827, "perfect_crystal's_ballistic_conductance_per_fOhm_m2": 2.05, "percent_of_channels_reflected": 52.1, "program's_estimate_of_the_k_sum's_error_in_the_conductance_percent": 0.8}, "PBEsol": {"specific_resistance_fOhm_m2": 0.515, "conductance_per_fOhm_m2": 1.001, "perfect_crystal's_ballistic_conductance_per_fOhm_m2": 2.07, "percent_of_channels_reflected": 51.5, "program's_estimate_of_the_k_sum's_error_in_the_conductance_percent": 0.9}, "LAK": {"specific_resistance_fOhm_m2": 0.564, "conductance_per_fOhm_m2": 0.9444, "perfect_crystal's_ballistic_conductance_per_fOhm_m2": 2.02, "percent_of_channels_reflected": 53.2, "program's_estimate_of_the_k_sum's_error_in_the_conductance_percent": 0.9}, "PBEsol+SOC": {"specific_resistance_fOhm_m2": 0.565, "conductance_per_fOhm_m2": 0.9288, "perfect_crystal's_ballistic_conductance_per_fOhm_m2": 1.95, "percent_of_channels_reflected": 52.5, "program's_estimate_of_the_k_sum's_error_in_the_conductance_percent": 0.9}}, "clean_boundary's_specific_resistance_fOhm_m2": {"r²SCAN": 0.456, "PBEsol": 0.448, "LAK": 0.485, "PBEsol+SOC": 0.496}, "added_resistance_fOhm_m2": {"r²SCAN": 0.075, "PBEsol": 0.067, "LAK": 0.079, "PBEsol+SOC": 0.069}, "added_as_percent_of_the_clean": {"r²SCAN": 16, "PBEsol": 15, "LAK": 16, "PBEsol+SOC": 14}, "agreement": "All 4 methods with a value have it raise the resistance, by 14% to 16%.", "in_r²SCAN": {"guest's_neighbours_within_1.25_times_its_shortest_bonds_A": {"Ir": [2.83, 2.84, 2.87, 2.87, 2.87, 2.87, 2.92, 2.92, 2.92, 2.92, 2.98, 2.98]}, "widening_over_the_clean_boundary_A": 0.06, "grains'_slide_from_the_start_A": 0.02, "largest_change_in_a_distance_under_3.5_A_from_the_start_A": 0.01, "guest's_Bader_charge_e": 1.05}, "notes_on_the_results": {"doubts": ["In r²SCAN and PBEsol and LAK and PBEsol+SOC this cell or the clean one lacks the second, refined self-consistent run, so their difference is less sure."]}}, {"guests_per_nm2": 3.03, "guests'_spacing_along_their_rows_and_between_those_A": [4.7, 7.0], "doubts": ["Some of these results are doubtful; see the notes after them."], "results": {"r²SCAN": {"specific_resistance_fOhm_m2": 0.637, "conductance_per_fOhm_m2": 0.889, "perfect_crystal's_ballistic_conductance_per_fOhm_m2": 2.05, "percent_of_channels_reflected": 56.6, "program's_estimate_of_the_k_sum's_error_in_the_conductance_percent": 0.9}, "PBEsol": {"specific_resistance_fOhm_m2": 0.617, "conductance_per_fOhm_m2": 0.9079, "perfect_crystal's_ballistic_conductance_per_fOhm_m2": 2.06, "percent_of_channels_reflected": 56.0, "program's_estimate_of_the_k_sum's_error_in_the_conductance_percent": 0.8}, "LAK": {"specific_resistance_fOhm_m2": 0.674, "conductance_per_fOhm_m2": 0.8552, "perfect_crystal's_ballistic_conductance_per_fOhm_m2": 2.02, "percent_of_channels_reflected": 57.6, "program's_estimate_of_the_k_sum's_error_in_the_conductance_percent": 0.8}, "PBEsol+SOC": {"specific_resistance_fOhm_m2": 0.682, "conductance_per_fOhm_m2": 0.8383, "perfect_crystal's_ballistic_conductance_per_fOhm_m2": 1.96, "percent_of_channels_reflected": 57.2, "program's_estimate_of_the_k_sum's_error_in_the_conductance_percent": 0.9}}, "clean_boundary's_specific_resistance_fOhm_m2": {"r²SCAN": 0.456, "PBEsol": 0.448, "LAK": 0.485, "PBEsol+SOC": 0.496}, "added_resistance_fOhm_m2": {"r²SCAN": 0.181, "PBEsol": 0.169, "LAK": 0.189, "PBEsol+SOC": 0.185}, "added_as_percent_of_the_clean": {"r²SCAN": 40, "PBEsol": 38, "LAK": 39, "PBEsol+SOC": 37}, "agreement": "All 4 methods with a value have it raise the resistance, by 37% to 40%.", "in_r²SCAN": {"guest's_neighbours_within_1.25_times_its_shortest_bonds_A": {"Ir": [2.82, 2.82, 2.89, 2.89, 2.9, 2.9, 2.91, 2.91, 2.93, 2.93, 3.01, 3.01]}, "widening_over_the_clean_boundary_A": 0.15, "grains'_slide_from_the_start_A": 0.03, "largest_change_in_a_distance_under_3.5_A_from_the_start_A": 0.12, "guest's_Bader_charge_e": 1.04}, "notes_on_the_results": {"doubts": ["In r²SCAN and PBEsol and LAK and PBEsol+SOC this cell or the clean one lacks the second, refined self-consistent run, so their difference is less sure.", "In the transmission's longer slab r²SCAN leaves a force of 0.10 eV/Å on a relaxed atom."]}}, {"guests_per_nm2": 6.05, "guests'_spacing_along_their_rows_and_between_those_A": [3.8, 4.3], "doubts": ["Some of these results are doubtful; see the notes after them."], "results": {"r²SCAN": {"specific_resistance_fOhm_m2": 0.952, "conductance_per_fOhm_m2": 0.6945, "perfect_crystal's_ballistic_conductance_per_fOhm_m2": 2.05, "percent_of_channels_reflected": 66.1, "program's_estimate_of_the_k_sum's_error_in_the_conductance_percent": 0.8}, "PBEsol": {"specific_resistance_fOhm_m2": 0.898, "conductance_per_fOhm_m2": 0.7236, "perfect_crystal's_ballistic_conductance_per_fOhm_m2": 2.06, "percent_of_channels_reflected": 65.0, "program's_estimate_of_the_k_sum's_error_in_the_conductance_percent": 0.8}, "LAK": {"specific_resistance_fOhm_m2": 1.04, "conductance_per_fOhm_m2": 0.6537, "perfect_crystal's_ballistic_conductance_per_fOhm_m2": 2.02, "percent_of_channels_reflected": 67.7, "program's_estimate_of_the_k_sum's_error_in_the_conductance_percent": 0.8}, "PBEsol+SOC": {"specific_resistance_fOhm_m2": 0.97, "conductance_per_fOhm_m2": 0.6755, "perfect_crystal's_ballistic_conductance_per_fOhm_m2": 1.96, "percent_of_channels_reflected": 65.5, "program's_estimate_of_the_k_sum's_error_in_the_conductance_percent": 1.0}}, "clean_boundary's_specific_resistance_fOhm_m2": {"r²SCAN": 0.456, "PBEsol": 0.448, "LAK": 0.485, "PBEsol+SOC": 0.496}, "added_resistance_fOhm_m2": {"r²SCAN": 0.497, "PBEsol": 0.45, "LAK": 0.55, "PBEsol+SOC": 0.473}, "added_as_percent_of_the_clean": {"r²SCAN": 109, "PBEsol": 100, "LAK": 114, "PBEsol+SOC": 95}, "agreement": "All 4 methods with a value have it raise the resistance, by 95% to 114%.", "in_r²SCAN": {"guest's_neighbours_within_1.25_times_its_shortest_bonds_A": {"Ir": [2.82, 2.83, 2.91, 2.91, 2.91, 2.91, 2.98, 2.98, 2.99, 2.99, 3.08, 3.08]}, "widening_over_the_clean_boundary_A": 0.35, "grains'_slide_from_the_start_A": 0.02, "largest_change_in_a_distance_under_3.5_A_from_the_start_A": 0.12, "guest's_Bader_charge_e": 1.0}, "notes_on_the_results": {"doubts": ["In r²SCAN and PBEsol and LAK and PBEsol+SOC this cell or the clean one lacks the second, refined self-consistent run, so their difference is less sure.", "In the transmission's longer slab r²SCAN leaves a force of 0.11 eV/Å on a relaxed atom."]}}], "the_boundary": {"about": "In r²SCAN, for the clean boundary in the periodic bicrystal. A bond joins atoms within 3.28 Å. An atom is disturbed if its neighbours lie, as a root mean square, over a tenth of the shortest bond from their places in either grain.", "lattice_constants_A": [3.845, 3.845, 3.845], "energy_J_m2": 1.634, "excess_volume_A3_per_A2": 0.4, "repeat's_area_A2": 16.5, "the_boundary's_plane_is": "a mirror", "disturbed_atoms_per_nm2": 30.3, "net_bonds_missing_per_nm2": 18.2, "shortest_distances_A": {"bicrystal": {"Ir–Ir": 2.41}, "bulk": {"Ir–Ir": 2.72}}}, "structure_at_6.05_guests_per_nm2": {"guest's_place_among_the_atoms_between_counted_from_0": 10, "repeat_in_the_plane_A": [[3.845, 0.0, 0.0], [1.9225, 4.2988, 0.0]], "lower_crystal": {"fills_the_heights_below_A": 4.038, "vectors_A": [[-3.845, 0.0, 0.0], [-1.9225, -4.2988, 0.0], [-1.9225, -1.7195, 0.8598]], "atoms_A": [["Ir", 3.845, 1.329, 7.048]]}, "atoms_between_A": [["Ir", 3.845, 2.196, 4.459], ["Ir", 1.923, 0.467, 5.342], ["Ir", 1.923, 3.051, 6.184], ["Ir", 3.845, 1.342, 7.022], ["Ir", 3.845, 3.916, 7.922], ["Ir", 1.923, 2.197, 8.755], ["Ir", 3.845, 0.476, 9.616], ["Ir", 3.845, 3.053, 10.508], ["Ir", 1.923, 1.289, 11.306], ["Ir", 1.923, 3.878, 12.17], ["Sn", 3.844, 2.101, 13.439], ["Ir", 1.92, 3.873, 14.707], ["Ir", 1.92, 1.284, 15.572], ["Ir", 3.843, 3.048, 16.369], ["Ir", 3.843, 0.471, 17.261], ["Ir", 1.92, 2.191, 18.122], ["Ir", 3.843, 3.91, 18.955], ["Ir", 3.843, 1.336, 19.855], ["Ir", 1.92, 3.045, 20.693], ["Ir", 1.92, 0.461, 21.535], ["Ir", 3.843, 2.189, 22.418]], "upper_crystal": {"fills_the_heights_above_A": 22.839, "vectors_A": [[3.845, 0.0, 0.0], [1.9225, 4.2988, 0.0], [1.9225, 1.7195, 0.8598]], "atoms_A": [["Ir", 1.92, 3.042, 20.689]]}}, "run_times": ["r²SCAN relaxation between two leads, in our DFT code, 2 runs (37 atoms): 56 to 127 s each on 16 vCPUs (AMD EPYC, Intel Xeon 6975P-C).", "r²SCAN relaxation of a bicrystal and its third vector, in our DFT code (150 atoms): 485 s on 32 vCPUs (AMD EPYC 9755).", "r²SCAN relaxation of a bicrystal and its third vector, in our DFT code (150 atoms): 14 s on one H100.", "r²SCAN relaxation between two leads, in our DFT code, 2 runs (74 to 185 atoms): 291 to 3,101 s each on 32 vCPUs (AMD EPYC 9755, Intel Xeon).", "r²SCAN transmission in our DFT code, 2 runs (110 to 275 atoms): 97 to 579 s each on one H100.", "PBEsol transmission in our DFT code, 2 runs (110 to 275 atoms): 90 to 388 s each on one H100.", "LAK transmission in our DFT code, 2 runs (110 to 275 atoms): 106 to 592 s each on one H100.", "PBEsol+SOC transmission in our DFT code, 3 runs (55 to 275 atoms): 145 to 3,474 s each on one H100.", "r²SCAN transmission in our DFT code, 2 runs (55 atoms): 413 to 2,122 s each on 16 vCPUs (AMD EPYC, Intel Xeon).", "PBEsol transmission in our DFT code, 2 runs (55 atoms): 478 to 1,582 s each on 16 vCPUs (AMD EPYC, Intel Xeon).", "LAK transmission in our DFT code, 2 runs (55 atoms): 448 to 906 s each on 16 vCPUs (AMD EPYC).", "PBEsol+SOC transmission in our DFT code (55 atoms): 3,460 s on 32 vCPUs (Intel Xeon).", "r²SCAN relaxation of a bicrystal and its third vector, in our DFT code, 4 runs (30 to 60 atoms): 53 to 482 s each on 16 vCPUs (AMD EPYC, Intel Xeon)."]}